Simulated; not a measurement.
{"formula": "Ti4NbN2", "space_group": "R-3m", "property": "electric field gradients and quadrupole couplings", "method": {"name": "r²SCAN", "program": "dft", "known_error": "In our tests on 74 crystals, none a known magnet or with a U, 83 quadrupole couplings lay typically 10% from the measured ones, but small ones can be far off, and in four salts with nearly degenerate d orbitals Fe's Mössbauer splittings were mostly 1.6 to 3 times too large."}, "notes": ["The gradients are for atoms at rest. Vzz is the tensor's principal value of largest size. A coupling is the size of eQVzz/h, for the isotope's tabulated quadrupole moment Q (Stone, IAEA, INDC(NDS)-0833, 2021). A site's number counts its element's sites in the structure's order.", "The gradients are those of the magnetic state, whose order, uneven filling of the orbitals or slight distortion can give a site a gradient or an asymmetry that the structure's symmetry forbids. Where it makes a site's atoms differ, the largest is given. An NQR line leaves out the hyperfine field of that order, which would split it."], "caution": "Some of these results are doubtful; see the notes after them.", "structure": {"cell": {"a": 2.973, "c": 36.418}, "sites": [["Ti", "6c", 0, 0, 0.1325], ["Ti", "6c", 0, 0, 0.4018], ["Nb", "3a", 0, 0, 0], ["N", "6c", 0, 0, 0.2333]], "relaxed_in": "r²SCAN", "starting_structure": "a calculated one from the Alexandria database"}, "values": {"sites": {"Ti1": {"Vzz_1e21_V_per_m2": -1.35, "asymmetry": 0.0, "isotope": "49Ti", "quadrupole_coupling_size_MHz": 8.09, "highest_NQR_line_MHz": 1.73}, "Ti2": {"Vzz_1e21_V_per_m2": -0.04, "asymmetry": 0.0, "isotope": "49Ti", "quadrupole_coupling_size_MHz": 0.261, "highest_NQR_line_MHz": 0.056}, "Nb": {"Vzz_1e21_V_per_m2": -2.12, "asymmetry": 0.0, "Vzz_axis": "along c", "isotope": "93Nb", "quadrupole_coupling_size_MHz": 16.4, "highest_NQR_line_MHz": 2.74}, "N": {"Vzz_1e21_V_per_m2": 0.18, "asymmetry": 0.0, "isotope": "14N", "quadrupole_coupling_size_MHz": 0.089, "highest_NQR_line_MHz": 0.067}}}, "ground_state": {"method": "r²SCAN", "program": "dft", "energy_above_hull_meV_per_atom": 81, "magnetic_order": "ferromagnetic", "kind_of_order_is_decided_in_this_method": false}, "notes_on_the_results": {"notes": ["By Löwdin's projections, Nb's d orbitals hold 4.39 electrons, and dxy + dx²−y² − (dxz + dyz)/2 − dz² is −0.08, with z along the axis of Vzz. These counts move charge from anions to cations, so they compare only between sites with like neighbours, and to about 0.03 electron. A positive imbalance makes Vzz more positive, but uneven p orbitals, which aren't counted, often outweigh it.", "At Ti1, Ti2 and N, a coarser mesh of k-points may change the gradient by up to a quarter, or by 0.04 × 10²¹ V/m² where it is small.", "The remaining notes are on the crystal's structure and ground state.", "The magnetic order is undecided, since the lowest states are too close to rank with confidence. DFT often gives a metal weak moments that the real one lacks, so this one's may not be real."]}, "run_times": {"this_property": ["r²SCAN single point with electric field gradients, 2 runs (7 atoms, spin-polarised): 18 s (2,312 k-points) and 35 s (5,292 k-points) on 16 vCPUs (AMD EPYC).", "r²SCAN single point (7 atoms, 1,250 k-points, spin-polarised): 17 s on 16 vCPUs (Intel Xeon).", "Together these used 19 vCPU-minutes."]}}